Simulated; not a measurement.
{"formula": "SmVO3", "space_group": "P2_1/c", "property": "electric field gradients and quadrupole couplings", "method": {"name": "r²SCAN+U (U = 1 eV on V)", "program": "our DFT code", "known_error": "In our tests on 74 crystals, none a known magnet or with a U, 83 quadrupole couplings lay typically 10% from the measured ones, but small ones can be far off, and in four salts with nearly degenerate d orbitals Fe's Mössbauer splittings were mostly 1.6 to 3 times too large."}, "notes": ["The gradients are for atoms at rest. Vzz is the tensor's principal value of largest size. A coupling is the size of eQVzz/h, for the isotope's tabulated quadrupole moment Q (Stone, IAEA, INDC(NDS)-0833, 2021). A site's number counts its element's sites in the structure's order.", "The gradients are those of the magnetic state, whose order, uneven filling of the orbitals or slight distortion can give a site a gradient or an asymmetry that the structure's symmetry forbids. Where it makes a site's atoms differ, the largest is given. An NQR line leaves out the hyperfine field of that order, which would split it.", "Any hyperfine field from the 4f moments of Sm is left out.", "The remaining notes are on the crystal's structure and ground state.", "Sm is calculated as trivalent, with its 4f electrons held in the core, so their moment and levels are left out. Its PAW file is pslibrary's, regenerated with an added f projector that was set by agreement with VASP.", "Sm's empty 4f level may really lie below the conduction band, and narrow the gap.", "In our tests on oxides, the gap in r²SCAN with a U missed measured ones by 0.5 eV on average, and was about as often too wide as too narrow.", "r²SCAN+U can choose the wrong magnetic order, or give one to a crystal that really has none.", "With a U, an order of the d orbitals can distort a crystal far more than it really does."], "caution": "The crystal's structure or ground state is in some doubt; see the notes after the results.", "structure": {"cell": {"a": 7.611, "b": 5.384, "c": 5.682, "beta": 90.17}, "sites": [["Sm", "4e", 0.2499, 0.018, 0.4362], ["V", "2a", 0, 0, 0], ["V", "2b", 0.5, 0, 0], ["O", "4e", 0.0497, 0.2022, 0.6953], ["O", "4e", 0.2502, 0.5965, 0.5288], ["O", "4e", 0.4483, 0.1925, 0.7068]], "relaxed_in": "r²SCAN+U (U = 1 eV on V)", "starting_structure": "a calculated one from the Materials Project"}, "values": {"sites": {"Sm": {"Vzz_1e21_V_per_m2": null}, "V1": {"Vzz_1e21_V_per_m2": -6.64, "asymmetry": 0.15, "Vzz_axis": "towards a neighbouring O", "isotope": "51V", "quadrupole_coupling_size_MHz": 8.35, "highest_NQR_line_MHz": 1.78}, "V2": {"Vzz_1e21_V_per_m2": -7.37, "asymmetry": 0.13, "Vzz_axis": "at 75° to its shortest bond (to O)", "isotope": "51V", "quadrupole_coupling_size_MHz": 9.27, "highest_NQR_line_MHz": 1.98}, "O1": {"Vzz_1e21_V_per_m2": -3.19, "asymmetry": 0.71, "isotope": "17O", "quadrupole_coupling_size_MHz": 1.98, "highest_NQR_line_MHz": 0.549}, "O2": {"Vzz_1e21_V_per_m2": 2.17, "asymmetry": 0.53, "isotope": "17O", "quadrupole_coupling_size_MHz": 1.34, "highest_NQR_line_MHz": 0.384}, "O3": {"Vzz_1e21_V_per_m2": 2.96, "asymmetry": 0.55, "isotope": "17O", "quadrupole_coupling_size_MHz": 1.83, "highest_NQR_line_MHz": 0.522}}}, "ground_state": {"method": "r²SCAN+U", "program": "our DFT code", "energy_above_hull_meV_per_atom": 0, "magnetic_order_without_4f_moments": "antiferromagnetic"}, "notes_on_the_results": {"notes": ["In 10²¹ V/m², Vzz comes out as −11.2 (asymmetry 0.23) at Sm. That isn't given as a value, since the 4f electrons are frozen as a round shell, which leaves out their own gradient.", "By Löwdin's projections, V1's d orbitals hold 3.32 electrons, and dxy + dx²−y² − (dxz + dyz)/2 − dz² is −0.66, with z along the axis of Vzz; V2's d orbitals hold 3.31 electrons, and dxy + dx²−y² − (dxz + dyz)/2 − dz² is −0.66, with z along the axis of Vzz. These counts move charge from anions to cations, so they compare only between sites with like neighbours, and to about 0.03 electron. A positive imbalance makes Vzz more positive, but uneven p orbitals, which aren't counted, often outweigh it.", "The remaining notes are on the crystal's structure and ground state.", "The crystal's structure is within 0.1 Å of space group Pnma.", "The crystal's relaxation began in space group Pnma with 20 atoms in the primitive cell, and didn't keep that symmetry.", "The electrons with a U may settle in several states, and this is the lowest that a search found in this cell."]}, "run_times": {"this_property": ["Our DFT code, r²SCAN+U single point with electric field gradients (20 atoms, 160 k-points, spin-polarised): 2.0 min on 16 vCPUs (Intel Xeon).", "Our DFT code, r²SCAN+U single point (20 atoms, 160 k-points, spin-polarised): 3.2 min on 16 vCPUs (Intel Xeon).", "Together these used 85 vCPU-minutes."]}}